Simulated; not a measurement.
{"formula": "MoN2", "space_group": "P6_3/mmc", "property": "self-trapping of a carrier as a small polaron", "of": {"carrier": "hole"}, "method": {"name": "r²SCAN supercell at one k-point, searched from several distortions in PBEsol, with the carrier's self-interaction avoided by taking its energy from an orbital of the distorted, neutral cell and its forces from a run with a twentieth of it", "program": "VASP 6.6.1, with our DFT code for the permittivities", "known_error": "In 34 cases in oxides and halides, of which only three were free holes, it agreed with measurement on whether a carrier traps itself."}, "notes": ["A starting distortion around a single atom was calculated for Mo and N.", "The remaining notes are on the crystal's structure and ground state.", "The gap in r²SCAN is typically 20 to 30% too narrow, by our tests."], "values": {"trapping_energy_eV": 0.0}, "structure": {"cell": {"a": 2.912, "c": 7.715}, "sites": [["Mo", "2c", "1/3", "2/3", 0.25], ["N", "4e", 0, 0, 0.0893]], "relaxed_in": "r²SCAN", "starting_structure": "a calculated one from the Open Quantum Materials Database"}, "ground_state": {"method": "r²SCAN", "program": "our DFT code", "energy_above_hull_meV_per_atom": 32, "magnetic_order": "none"}, "notes_on_the_results": {"notes": ["The supercell has 72 atoms, and its images lie 9.7 Å apart. In that cell, at one mean-value k-point, away from Γ, VASP relaxed six starting distortions with PBEsol, in which none bound the hole, and then the likeliest of them with r²SCAN. In r²SCAN, at that k-point, the undistorted cell's highest filled orbital is 54% on Mo and 46% on N, counting only what lies within spheres about the atoms.", "No self-trapped hole was found. From the likeliest starting structure it spread too far to count as localised in both functionals, even when the forces that it exerts on the atoms were artificially increased. So the trapping energy is given as 0. A large polaron, wider than the cell, isn't ruled out."]}, "run_times": {"this_property": ["Our DFT code, r²SCAN single point (6 atoms, 192 k-points): 5 s on 4 vCPUs (AMD EPYC).", "Our DFT code, r²SCAN DFPT Γ-point phonons, permittivity and Born charges with their ground state (6 atoms, 484 k-points, further k-points of its own for the field's response): 13 s on 16 vCPUs (AMD EPYC)."]}}